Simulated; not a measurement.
{"formula": "PbI2", "space_group": "P3m1", "property": "relaxed structure and formation energy", "method": {"name": "r²SCAN+rVV10", "program": "dft", "known_error": "On layered crystals in our tests, it missed measured formation enthalpies by 0.08 eV per atom and volumes by 1.9% on average. Its competing phases and elements may have used any of our builds. Put on one zero, their energies agreed within 0.13 meV per atom in nine of ten, but about one magnetic run in fifty ended in another state."}, "notes": ["A learned potential took the relaxation's first steps, and DFT finished it. No distortion of lower symmetry was looked for, except any that an order of spins or orbitals brings, so the crystal may be unstable against one.", "The values with spin–orbit coupling rest on a further run, with no atom moved. All the others leave it out. In our tests on four compounds of Pb, formation energies lay 0.12 eV per atom below measured enthalpies on average without the coupling, and 0.03 below with it.", "The hull is built from a list of measured and predicted phases of these elements, in the same method. Most of those were relaxed by a learned potential and then loosely by DFT, which in a few left the potential's cell as it was.", "Without spin–orbit coupling, which lowers free atoms of Tl, Pb, Bi and Po, the cohesive energy is too high.", "A label such as Pb1 counts that element's sites, in the structure's order.", "The formation energy is relative to fcc Pb and solid I₂.", "The list of phases keeps few compounds that are far from stable, so others may well be bound, and the lowest mixture would then be lower.", "Without spin–orbit coupling, the gap in r²SCAN+rVV10 of a halide of Tl or Pb is typically about 10% too narrow.", "With spin–orbit coupling a gap in r²SCAN+rVV10 is usually too narrow, so it needn't be nearer the real one than the gap without."], "structure": {"cell": {"a": 4.56, "c": 21.182}, "sites": [["Pb", "1a", 0, 0, 0], ["Pb", "1a", 0, 0, 0.3329], ["Pb", "1b", "1/3", "2/3", 0.6665], ["I", "1a", 0, 0, 0.5776], ["I", "1b", "1/3", "2/3", 0.244], ["I", "1b", "1/3", "2/3", 0.9112], ["I", "1c", "2/3", "1/3", 0.0888], ["I", "1c", "2/3", "1/3", 0.4217], ["I", "1c", "2/3", "1/3", 0.7553]], "relaxed_in": "r²SCAN+rVV10", "before_relaxation": {"source": "a measured one from the Crystallography Open Database", "space_group": "P3m1", "cell": {"a": 4.557, "c": 20.937}, "sites": [["Pb", "1a", 0, 0, 0], ["Pb", "1a", 0, 0, 0.3333], ["Pb", "1b", "1/3", "2/3", 0.6667], ["I", "1a", 0, 0, 0.579], ["I", "1b", "1/3", "2/3", 0.245], ["I", "1b", "1/3", "2/3", 0.912], ["I", "1c", "2/3", "1/3", 0.088], ["I", "1c", "2/3", "1/3", 0.421], ["I", "1c", "2/3", "1/3", 0.755]]}}, "values": {"formation_energy_eV_per_atom": -0.732, "energy_above_hull_meV_per_atom": 0, "cohesive_energy_eV_per_atom": 2.74, "band_gap_eV": 2.59, "gap_is_direct": true, "least_direct_gap_eV": 2.59, "density_g_per_cm3": 6.02, "volume_Å3_per_atom": 42.38, "magnetic_order": "none", "formation_energy_with_spin_orbit_eV_per_atom": -0.645, "band_gap_with_spin_orbit_eV": 1.73, "least_direct_gap_with_spin_orbit_eV": 1.73, "dimensions_of_bonding": 2, "is_polar": true, "nearest_neighbours_Å": {"Pb–I": 3.24}, "neighbours": {"Pb1, Pb2 and Pb3": "6 I at 3.24 Å [PbI₆ octahedron]", "I1, I2, I3, I4, I5 and I6": "3 Pb at 3.24 Å"}, "lowest_mixture_of_other_formulas": [{"formula": "I2", "share_of_atoms": 0.667}, {"formula": "Pb", "share_of_atoms": 0.333}], "energy_above_that_mixture_meV_per_atom": -732}, "measured": ["Measured at an unlisted temperature: a = 4.557 Å and c = 20.937 Å (Wyckoff, Crystal Structures, volume 1, 1963; COD 9009141). The relaxed volume is 1.3% larger. In the measured cell, the relaxed fractional coordinates put every atom within 0.03 Å of its measured place.", "Measured on PbI2 (hexagonal, P-3m1): band gap 2.32 eV (298 K).", "Measured on PbI2 (P-3m1): band gap 2.32 eV (298 K, direct).", "Measured on PbI2 (P-3m1): band gap 2.4 eV.", "Measured on PbI2 (2H, P-3m1): band gap 2.55 eV (single crystal, 4.5 K, extrapolated from n = 2, 3 exciton lines, E perpendicular to c, exciton series limit).", "Measured on PbI2 (P-3m1): band gap 2.34 eV (298 K).", "Measured on PbI2 (P-3m1): cohesive energy 2.02 eV per atom (heats of formation).", "Measured on PbI2 (P-3m1): cohesive energy 1.97 eV per atom.", "Measured on PbI2 (P-3m1): density 6.2 g/cm³ (300 K).", "Measured on PbI2 (hexagonal (brucite type), P-3m1): density 6.16 g/cm³.", "Measured on PbI2 (2H, P-3m1): density 6.16 g/cm³.", "Measured on PbI2 (P-3m1): formation enthalpy -175.48 kJ/mol (298 K).", "Measured on PbI2 (P-3m1): formation enthalpy -41.8 kcal/mol (298 K).", "Measured on PbI2 (CdI2 type, P-3m1): formation enthalpy -0.605 eV/atom.", "Measured: volume 41.84 Å³/atom (diffraction)."], "notes_on_the_results": {"notes": ["Through its 6 I, each Pb shares edges with 6 Pb.", "The strongest bonds, judged by their lengths, form layers, and the shortest contact between those is I–I at 4.21 Å.", "Another structure of this formula, a measured one (COD 9009114) in space group P-3m1, is level with the crystal, and has nearly the same volume.", "No moments survive from a start with parallel spins.", "The band gap is direct, at A."]}, "run_times": {"relaxation_and_ground_state": ["r²SCAN+rVV10 single point, 2 runs (9 atoms): 8 s (25 k-points) and 19 s (36 k-points, spin-polarised) on 4 vCPUs (AMD EPYC).", "r²SCAN+rVV10 relaxation (9 atoms, 36 k-points, 6 steps): 21 s on 4 vCPUs (AMD EPYC).", "r²SCAN+rVV10 relaxation (9 atoms, 144 k-points, 2 steps): 6 s on 16 vCPUs (AMD EPYC).", "r²SCAN+rVV10 single point with band energies, 2 runs (9 atoms, 36 k-points): 14 s (bands at 15 k-points) and 19 s (bands at 31 k-points) on 4 vCPUs (AMD EPYC).", "r²SCAN+rVV10+SOC single point with band energies, 2 runs (9 atoms, 25 k-points): 11 s (bands at 8 k-points) and 13 s (with a search for the band edges over many further k-points) on 16 vCPUs.", "Together these used 13 vCPU-minutes."]}}